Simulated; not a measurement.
{"formula": "La4Al13", "space_group": "C2/m", "property": "relaxed structure and formation energy", "method": {"name": "r²SCAN", "program": "dft", "known_error": "On alloys and other crystals with few anions or none in our tests, it missed measured formation enthalpies by 0.05 eV per atom and volumes by 1.5% on average. Its competing phases and elements may have used any of our builds. Put on one zero, their energies agreed within 0.13 meV per atom in nine of ten, but about one magnetic run in fifty ended in another state."}, "notes": ["The hull is built from a list of measured and predicted phases of these elements, in the same method. Most of those were relaxed by a learned potential and then loosely by DFT, which in a few left the potential's cell as it was.", "The states at the Fermi level are averaged over about 0.1 eV.", "A label such as La1 counts that element's sites, in the structure's order.", "The formation energy is relative to double hcp La and fcc Al.", "Our list of phases has no other structure of this formula, so none was compared."], "values": {"formation_energy_eV_per_atom": -0.364, "energy_above_hull_meV_per_atom": 90, "cohesive_energy_eV_per_atom": 4.04, "band_gap_eV": 0.0, "states_at_fermi_level_per_eV_per_atom": 0.3, "unenhanced_sommerfeld_coefficient_mJ_per_K2_per_mol_of_atoms": 0.7, "density_g_per_cm3": 3.98, "volume_Å3_per_atom": 22.26, "magnetic_order": "none", "dimensions_of_bonding": 3, "is_polar": false, "nearest_neighbours_Å": {"Al–Al": 2.51, "La–Al": 3.23}, "neighbours": {"La1": "12 Al at 3.23 to 3.57 Å", "La2": "13 Al at 3.24 to 3.51 Å", "Al1": "6 Al (2 at 2.83 and 4 at 3.07 Å) and 4 La at 3.35 Å", "Al2": "4 Al (1 at 2.51, 2 at 2.64 and 1 at 2.74 Å) and 5 La (1 at 3.23, 2 at 3.27 and 2 at 3.48 Å)", "Al3": "7 Al at 2.67 to 2.87 Å and 3 La (2 at 3.32 and 1 at 3.34 Å)", "Al4": "6 Al (2 at 2.70, 1 at 2.74 and 3 at 2.76 Å) and 3 La (2 at 3.28 and 1 at 3.37 Å)", "Al5": "6 Al at 2.67 to 2.91 Å and 4 La (2 at 3.25, 1 at 3.39 and 1 at 3.43 Å)", "Al6": "5 Al (2 at 2.64, 2 at 2.70 and 1 at 2.81 Å) and 5 La at 3.30 to 3.51 Å", "Al7": "8 Al at 2.74 to 3.07 Å and 3 La (1 at 3.24, 1 at 3.31 and 1 at 3.57 Å)"}, "lowest_mixture_of_other_formulas": [{"formula": "LaAl3", "space_group": "P6_3/mmc", "share_of_atoms": 0.588, "formation_energy_eV_per_atom": -0.481, "structure_is_from": "the Materials Project"}, {"formula": "La3Al11", "space_group": "Immm", "share_of_atoms": 0.412, "formation_energy_eV_per_atom": -0.414, "structure_is_from": "the Materials Project"}], "energy_above_that_mixture_meV_per_atom": 90}, "structure": {"cell": {"a": 19.7, "b": 4.446, "c": 8.808, "beta": 101.14}, "sites": [["La", "4i", 0.2215, 0, 0.6736], ["La", "4i", 0.4564, 0, 0.2484], ["Al", "2a", 0, 0, 0], ["Al", "4i", 0.0627, 0, 0.4902], ["Al", "4i", 0.1408, 0, 0.9738], ["Al", "4i", 0.1543, 0, 0.2915], ["Al", "4i", 0.2887, 0, 0.0631], ["Al", "4i", 0.3709, 0, 0.5539], ["Al", "4i", 0.3963, 0, 0.8787]], "relaxed_in": "r²SCAN", "before_relaxation": {"source": "a calculated one from the Open Quantum Materials Database", "space_group": "C2/m", "cell": {"a": 19.826, "b": 4.445, "c": 8.688, "beta": 99.61}, "sites": [["La", "4i", 0.2173, 0, 0.6651], ["La", "4i", 0.4542, 0, 0.2517], ["Al", "2a", 0, 0, 0], ["Al", "4i", 0.0606, 0, 0.4715], ["Al", "4i", 0.1379, 0, 0.9613], ["Al", "4i", 0.165, 0, 0.2816], ["Al", "4i", 0.2855, 0, 0.0692], ["Al", "4i", 0.37, 0, 0.5596], ["Al", "4i", 0.3985, 0, 0.8794]]}}, "notes_on_the_results": {"notes": ["DFT reaches this structure both by itself and after a learned potential has taken the relaxation's first steps. No distortion of lower symmetry was looked for, except any that an order of spins or orbitals brings, so the crystal may be unstable against one.", "No lower state came from starting with parallel or opposed spins."]}, "run_times": {"relaxation_and_ground_state": ["The learned potential PET-MAD, first guess at the structure, which DFT may not use (17 atoms): 18 s on 4 vCPUs (AMD EPYC).", "r²SCAN single point, 2 runs (17 atoms, spin-polarised): 18 s (24 k-points) and 20 s (30 k-points) on 4 vCPUs (Intel Xeon).", "r²SCAN single point, 11 runs: from 5 s (17 atoms, 120 k-points, light settings) to 25 s (34 atoms, 60 k-points, spin-polarised, light settings) on 16 vCPUs (AMD EPYC), summing to 2.1 min.", "r²SCAN relaxation, 3 runs (17 atoms): from 6 s (36 k-points, 4 steps) to 22 s (120 k-points, 6 steps) on 16 vCPUs (AMD EPYC), summing to 44 s.", "r²SCAN single point with band energies (17 atoms, 135 k-points, bands at 196 k-points): 15 s on 16 vCPUs (AMD EPYC).", "Together these used 53 vCPU-minutes."]}}